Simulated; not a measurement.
{"formula": "SiC", "space_group": "P6_3mc", "property": "point defect", "of": {"defect": "interstitial Si"}, "method": {"name": "r²SCAN supercell at one k-point, searched from several starting structures in PBEsol, corrected for its size, and set against HSE06's band edges, with the energies of the states that are stable or nearly so from a larger supercell of 228 atoms", "program": "VASP 6.6.1, with our DFT code for the band edges and the permittivity, and pydefect 0.10.1 for the correction", "known_error": "This sort of defect wasn't checked systematically, but donors' levels deeper than 0.1 eV were 0.4 eV from measured ones on average, and anion vacancies' 0.6 eV; formation energies were 0.5 eV off for Schottky and Frenkel pairs, nearly all in halides, and a like calculation of neutral oxygen vacancies was 0.8 eV off; those tests had no larger supercell."}, "notes": ["Charges from +4 to 0 were calculated, in a supercell of 108 atoms whose images lie 9.2 Å apart. There, at one mean-value k-point, away from Γ, VASP relaxed 45 defect structures with PBEsol, and then, with r²SCAN, the best at each charge that the defect held. A relaxation stops, often at its first step in the second functional, once it is predicted to gain under 4 meV more in the first or 8 meV in the second, and that gain is counted. One that runs out of steps may have up to 50 meV left. The size correction (after Kumagai and Oba) uses a static permittivity of 9.8 to 10.2 by axis.", "The remaining notes are on the crystal's structure and ground state.", "The gap in r²SCAN is typically 20 to 30% too narrow, by our tests."], "caution": "Some of these results are doubtful; see the notes after them.", "values": {"host_band_gap_eV": 2.92, "stable_charges": [4, 2, 1, 0], "further_charges_may_be_stable": true, "transition_levels": [{"charges": "+4/+2", "above_valence_band_eV": 1.25, "below_conduction_band_eV": 1.67}, {"charges": "+2/+1", "above_valence_band_eV": 2.49, "below_conduction_band_eV": 0.42}, {"charges": "+1/0", "above_valence_band_eV": 2.5, "below_conduction_band_eV": 0.41}], "formation_energy_with_fermi_level_at_valence_band_top_eV": {"+4": 2.38, "+3": 4.01, "+2": 4.88, "+1": 7.37, "0": 9.87}, "formation_energy_with_fermi_level_in_mid_gap_eV": 7.79, "growth_for_these_energies": {"favours_the_defect": "most", "chemical_potentials_from_elements_at_0_K_eV": {"Si": 0.0}, "in_equilibrium_with": ["elemental Si"]}, "opposite_growth": {"chemical_potentials_from_elements_at_0_K_eV": {"Si": -0.6}, "in_equilibrium_with": ["elemental C"], "adds_to_formation_energy_eV": 0.6}, "unpaired_electrons": {"+4": 0, "+2": 0, "+1": 1, "0": 0}, "capture_of_a_carrier": {"charge_before": 3, "captures": "hole", "zero_phonon_line_eV": 1.63, "relaxation_energy_eV": 0.19, "mean_phonon_energy_meV": 89, "huang_rhys_factor": 2.1, "classical_barrier_to_nonradiative_capture_eV": 2.8, "emission_peak_if_radiative_eV": 1.45, "emission_width_at_300_K_eV": 0.31}}, "structure": {"cell": {"a": 3.078, "c": 15.106}, "sites": [["Si", "2a", 0, 0, 0], ["Si", "2b", "1/3", "2/3", 0.1668], ["Si", "2b", "1/3", "2/3", 0.8333], ["C", "2a", 0, 0, 0.3746], ["C", "2b", "1/3", "2/3", 0.0418], ["C", "2b", "1/3", "2/3", 0.7083]], "relaxed_in": "r²SCAN", "starting_structure": "a measured one from the Crystallography Open Database"}, "ground_state": {"method": "r²SCAN", "program": "our DFT code", "energy_above_hull_meV_per_atom": 0, "magnetic_order": "none"}, "notes_on_the_results": {"notes": ["Aligned by the mean electrostatic potential, HSE06's valence-band top lies 0.49 eV below r²SCAN's, and its conduction-band bottom 0.03 eV above r²SCAN's, whose gap is 2.40 eV with the supercell's settings. Unless it is said below, a deep level stays put while those edges move, so its depth changes by that edge's shift.", "With r²SCAN, VASP also relaxed the states that are stable or nearly so in a larger supercell, of 228 atoms whose images lie 13.4 Å apart, and corrected them likewise. That changed their energies by −0.12 eV at +4, +0.05 eV at +3, −0.10 eV at +2, −0.10 eV at +1 and +0.06 eV at 0. The results include those changes, while the structures, the relaxation that follows a capture and any other state's energy are the first cell's. Counting from the valence-band top, the first cell alone gave (+4/+2) at 1.24 eV; (+2/0) at 2.42 eV. A still larger cell might move the formation energy by up to as much again, either way.", "The level (+4/+2) takes more than one electron at once (negative U), and there the charge +3 lies 0.38 eV higher. At a charge of +1 the electron has a wide orbital made of the band's own states, so that electron's energy is counted from the conduction-band bottom, and moves with it from r²SCAN to HSE06.", "At a charge of +2, it has 3 C at 1.87 Å. At a charge of +1, with one unpaired electron and 36% of the atoms' spin on six Si and one C, it has 3 C at 1.86 Å. At a charge of +4, it has 4 C at 1.83 Å. At a charge of 0, it has 3 C at 1.79 to 1.97 Å, and one Si atom has moved 0.7 Å away from it.", "At a charge of +3 the defect can capture a hole from the valence-band top, which frees 1.63 eV. The atoms then move, by 0.5 amu^½ Å in mass-weighted distance, and give 0.19 eV to phonons, so the emission peaks at 1.45 eV. Of that relaxation, 0.08 eV is the correction for the cell's size, mostly for the ions' polarisation beyond it. The motion and its forces are only those within the cell. By the forces that set off that motion, the phonons' mean energy is 89 meV, and so the Huang–Rhys factor is 2.1. That makes the band 0.30 eV wide at half its height in the cold, and 0.31 eV at 300 K. The two states' parabolas cross 2.8 eV up, which is the classical barrier to capture without light. Any error in HSE06's gap passes into these energies. This capture is at the level (+4/+3), 1.63 eV above the valence-band top and 1.28 eV below the conduction-band bottom. That isn't among the levels above, since the state at a charge of +3 misses being stable by 0.38 eV where it comes nearest. In that state, with one unpaired electron and 36% of the atoms' spin on four Si and one C, it has 4 C at 1.83 Å. Stiff modes rule the phonons' mean energy, so the Huang–Rhys factor is a lower bound. In our tests in GaN, this method's emission peaks were 0.15 to 0.9 eV too low.", "No run was made at a negative charge, since the search stops where PBEsol shows no level of the defect's own for more electrons, so such a state isn't ruled out.", "The size correction reaches 3.2 eV in the first supercell, so the energy at a charge of +4 and +3 is less sure. The charge +1 is stable by only 0.01 eV, which is within this method's error, so it may not be stable at all. Each charge's spin was chosen in PBEsol, at a k-point that splits degenerate levels, so a higher one may be the true one. Only its likeliest places were calculated, so a lower one may have been missed. Only the nearest neighbours are listed, so longer bonds may be left out. HSE06 often makes so wide a gap too narrow, by a few tenths of an eV or, in the widest, by over 2 eV, so levels may lie further from one edge or both than is given, and one just inside the true gap may be missed. The edges' error also passes into the formation energies of charged states, and of those with a shallow or localised carrier.", "The remaining notes are on the crystal's structure and ground state.", "One structure of this formula that might lie lower, SiC (a second form in space group R3m, with 98 atoms in its primitive cell), went uncalculated, so the energy above the hull may be too low."]}, "run_times": {"this_property": ["Our DFT code, r²SCAN single point (12 atoms, 128 k-points): 3 s on 4 vCPUs (AMD EPYC).", "Our DFT code, HSE06 single point (12 atoms, 128 k-points): 12 s on 16 vCPUs (AMD EPYC).", "Our DFT code, r²SCAN single point with band energies (12 atoms, 200 k-points, bands at 4 k-points): 6 s on 4 vCPUs (AMD EPYC).", "Our DFT code, r²SCAN DFPT Γ-point phonons, permittivity and Born charges with their ground state (12 atoms, 128 k-points, 128-point k-mesh for the density and further k-points of its own for the field's response): 23 s on 16 vCPUs (AMD EPYC).", "pydefect, finite-size charge corrections, 41 runs: 2 to 5 s each on 4 vCPUs, summing to 2.2 min.", "Its runs, timed or not, include those on the perfect crystal, and any on an element, but not those behind its hull of competing phases."]}}